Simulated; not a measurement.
{"formula": "La3NbO7", "space_group": "Cmcm", "property": "point defect", "of": {"defect": "O vacancy", "site": ["O", "16h", 0.1244, 0.3148, 0.5339]}, "method": {"name": "DD-RSH-CAM supercell at one k-point, with the atoms held where r²SCAN left them after a search in PBEsol, and corrected for its size", "program": "VASP 6.6.1, with our DFT code for the band gap and the permittivities, and pydefect 0.10.1 for the correction", "known_error": "Seven anion vacancies' levels were 0.2 eV from measured ones on average."}, "notes": ["Only the nearest neighbours are listed, so longer bonds may be left out.", "The remaining notes are on the crystal's structure and ground state.", "A measured crystal that otherwise matches it is reported with a distortion to a lower symmetry, which the calculated one lacks.", "In a wide-gap oxide of Ti, V, Nb, Ta, Mo or W, the gap in r²SCAN is typically 0 to 15% below the measured edge of absorption, by our tests."], "caution": "Some of these results are doubtful; see the notes after them.", "values": {"host_band_gap_eV": 5.37, "stable_charges": [2, 1, 0], "further_charges_may_be_stable": true, "transition_levels": [{"charges": "+2/+1", "above_valence_band_eV": 4.39, "below_conduction_band_eV": 0.98}, {"charges": "+1/0", "above_valence_band_eV": null, "below_conduction_band_eV": null}]}, "structure": {"cell": {"a": 11.195, "b": 7.56, "c": 7.785}, "sites": [["La", "4a", 0, 0, 0], ["La", "8g", 0.2258, 0.3004, 0.25], ["Nb", "4b", 0, 0.5, 0], ["O", "4c", 0, 0.4352, 0.25], ["O", "8g", 0.13, 0.0254, 0.25], ["O", "16h", 0.1244, 0.3148, 0.5339]], "relaxed_in": "r²SCAN", "starting_structure": "a calculated one from the Materials Project"}, "ground_state": {"method": "r²SCAN", "program": "our DFT code", "energy_above_hull_meV_per_atom": 0, "magnetic_order": "none"}, "notes_on_the_results": {"notes": ["The perfect crystal gains by a distortion that a defect or a carrier set off in another calculation, so it is probably unstable at 0 K, and these numbers are for the undistorted form.", "Charges from +2 to 0 were calculated, in a supercell of 66 atoms whose images lie 10.3 Å apart. There, at one mean-value k-point, away from Γ, VASP relaxed six defect structures with PBEsol, and then, with r²SCAN, the best at each charge that the defect held. A relaxation stops, often at its first step in the second functional, once it is predicted to gain under 4 meV more in the first or 8 meV in the second, and that gain is counted. One that runs out of steps may have up to 50 meV left. The size correction (after Kumagai and Oba) uses a static permittivity taken as 34 to over 200 by axis. In our DFT code's perturbation theory with r²SCAN a polar vibration is imaginary, at 51i cm⁻¹, so the crystal has no static permittivity of its own, and that vibration is taken as real and very soft. Of three sites it is on the one that is lowest at a charge of +2, by 0.61 and 1.22 eV in PBEsol. Its other charges were started only there, and on another site its levels may differ.", "VASP then ran DD-RSH-CAM on two of the defect's structures and on the perfect cell, with the atoms held. Those are the states that were stable in r²SCAN or might become so, and the hybrid hasn't tested any other charge. The valence-band top is the perfect cell's highest level, moved by r²SCAN's step from its k-point to the true top, and the gap of 5.4 eV is DD-RSH-CAM's by our DFT code. DD-RSH-CAM's share of exact exchange falls from 100% at short range to 21% at long range, which is the inverse of the crystal's electronic permittivity, and is half way between at 0.3 Å. Where a band edge is made of d levels whose shell isn't full, DD-RSH-CAM's gap can be far too wide: by 1 to 3 eV in the monoxides from MnO to NiO (Liu et al., 2020, J. Phys.: Condens. Matter 32, 015502). In our tests it is 0.7 eV too wide in TiO₂, whose shell is empty, and in LiCoO₂, whose cobalt has no moment, it is 6.5 eV where HSE06 gives 4.2.", "As the Fermi level rises through the gap, the defect's charge goes from +2 to +1, then 0. (+2/+1) lies 4.39 eV above the valence-band top and 0.98 eV below the conduction-band bottom. (+1/0) isn't settled: at a charge of 0, a further electron may well be held like the one before it, but this method can't show by how much. It isn't known whether the defect can turn negative.", "Counting from the valence-band top, the study from r²SCAN's energies, in HSE06's gap of 4.3 eV, has (+2/+1) at 3.63 eV; (+1/0) not settled. That puts (+2/+1) 0.71 eV below HSE06's conduction-band bottom. That study's energy at a charge of +1 isn't plain r²SCAN's, whose self-interaction tends to spread a carrier. The trapped electron's energy is taken from its orbital, as calculated in the same structure without that carrier.", "At a charge of +2, one O atom nearby moves 1.2 Å, to lie between two empty sites, and then has 1 Nb at 1.93 Å and 2 La at 2.60 Å. At a charge of +1, with one unpaired electron and 72% of the atoms' spin on one Nb, one O atom nearby moves 1.1 Å, to lie between two empty sites, and then has 1 Nb at 1.99 Å and 3 La at 2.55 to 2.82 Å, while one other O atom moves 0.6 Å towards the site.", "At a charge of +1, DD-RSH-CAM leaves a force of 0.8 eV/Å, net of any in the perfect cell, on an atom, so that state might gain up to some tenths of an eV by relaxing. With self-interaction taken out, the study in r²SCAN traps an electron 0.71 eV from the conduction-band bottom, at a charge of +1. Methods can differ by half an eV or more on such a carrier, even on one structure.", "Another form of this crystal is 3 meV per atom lower, so this one may be unstable to a distortion that this supercell can't hold."]}, "run_times": {"this_property": ["Our DFT code, r²SCAN DFPT permittivity and Born charges with their ground state (22 atoms, 36 k-points, further k-points of its own for the field's response): 26 s on 16 vCPUs (AMD EPYC).", "Our DFT code, RPA@r²SCAN dielectric matrix at one q-point with its ground state (22 atoms, 2 k-points, 1,374 empty bands, 150 eV screening cutoff): 37 s on 16 vCPUs (AMD EPYC).", "Our DFT code, DD-RSH-CAM single point (22 atoms, 3×3×3 k-mesh): 54 s on 16 vCPUs (AMD EPYC).", "Our DFT code, DD-RSH-CAM's screened stand-in single point with band energies (22 atoms, 3×3×3 k-mesh, bands at 5 k-points): 2.5 min on 16 vCPUs (AMD EPYC).", "Our DFT code, r²SCAN single point (22 atoms, 36 k-points): 13 s on 4 vCPUs (AMD EPYC).", "Our DFT code, HSE06 single point with band energies (22 atoms, 3×3×3 k-mesh, bands at 5 k-points): 2.2 min on 16 vCPUs (AMD EPYC).", "Our DFT code, r²SCAN single point with band energies (22 atoms, 64 k-points, bands at 4 k-points): 24 s on 4 vCPUs (AMD EPYC).", "Our DFT code, r²SCAN DFPT Γ-point phonons, permittivity and Born charges with their ground state (22 atoms, 36 k-points, further k-points of its own for the field's response): 80 s on 16 vCPUs (AMD EPYC).", "pydefect, finite-size charge corrections, 11 runs: 2 to 7 s each on 4 vCPUs, summing to 34 s.", "Its runs, timed or not, include those on the perfect crystal, and the semilocal search for the defect's structures."]}}